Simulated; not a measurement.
{"formula": "CaV1.75Al0.25O4", "space_group": "P2_1/c", "property": "random alloy", "of": {"alloy": "Ca(V1-xAlx)2O4", "x": 0.125}, "method": {"name": "r²SCAN+U (U = 1 eV on V) on a special quasirandom cell of 56 atoms, at 0 K and without the entropy of mixing; the gap is HSE06's without spin–orbit coupling, from that cell's highest filled level to its lowest empty one", "program": "The DFT code, and icet 4.0 for the arrangement", "known_error": "In our tests on seven magnetic oxides of Ti or V, HSE06's gap was 0.9 to 2.2 eV wider than the measured one."}, "notes": ["The gap is that of one small arrangement, whose outermost levels may lie on a few atoms, so it can differ in a larger cell.", "In our tests two codes' mixing energies differed by up to 1.3 meV per atom, which here would be 0.04 eV in the interaction parameter.", "r²SCAN+U can choose the wrong magnetic order for an end member, or give one to a crystal that really has none.", "The cell holds only 2 Al atoms, so it is a rough stand-in for a random alloy.", "The distances are means over each shared site's 6 nearest atoms.", "Al could take 2 kinds of site, and which it prefers wasn't sought.", "The formation energy is relative to fcc Ca, V's fitted energy, fcc Al and O₂'s fitted energy."], "structure": {"cell": {"a": 3.008, "b": 10.611, "c": 9.164, "beta": 90.75}, "sites": [["Ca", "4e", 0.2404, 0.1538, 0.2455], [{"V": 0.875, "Al": 0.125}, "4e", 0.2508, 0.1122, 0.5672], [{"V": 0.875, "Al": 0.125}, "4e", 0.2532, 0.6043, 0.5802], ["O", "4e", 0.2269, 0.2182, 0.9785], ["O", "4e", 0.2501, 0.5722, 0.0798], ["O", "4e", 0.259, 0.5245, 0.3828], ["O", "4e", 0.2663, 0.6618, 0.7902]], "relaxed_in": "r²SCAN+U", "starting_structure": "one between the relaxed CaV2O4 and CaAl2O4, both begun in the structure of CaV2O4, which is a measured one from the Crystallography Open Database"}, "values": {"band_gap_eV": 2.64, "mixing_energy_meV_per_atom": 4.8, "interaction_parameter_eV_per_shared_site": 0.155, "formation_energy_eV_per_atom": -2.877, "net_spin_moment_μB_per_atom": null, "mean_sizes_of_spin_moments_in_atomic_spheres_μB": {"V": 1.5}, "density_g_per_cm3": 4.54, "volume_Å3_per_atom": 10.45, "volume_above_vegards_law_percent": 0.1, "mean_nearest_neighbour_distances_Å": {"V–O": 2.04, "Al–O": 1.95}}, "ground_state": {"method": "r²SCAN+U", "program": "dft", "energy_above_hull_meV_per_atom": 8}, "notes_on_the_results": {"notes": ["Among measured and predicted phases the hull is of CaV2O4 (P2_1/c) and CaAl2O4 (P2_1/m), and lies 3 meV per atom below the end members in this structure, from which the mixing energy is taken.", "The cell's spins were started in the antiferromagnetic order that was found for CaV2O4, with its ions' orbitals filled as in the end members. No other start was tried, so a lower state may exist, and a real alloy's spins may be disordered. The mixing energy is taken from each end member's own lowest state, which for CaAl2O4 has no moments.", "The cell's net moment of 0.07 μB per atom doesn't count as a value, since it depends on how this one arrangement shares the atoms between the two directions of spin.", "The structure is the supercell's average, in CaV2O4's symmetry, and the atoms lie up to 0.12 Å from its sites. A learned potential took the relaxation's first steps, and DFT finished it."]}, "run_times": {"this_property": ["The learned potential PET-OMat, first guess at the structure, which DFT may not use (28 atoms): 9 s on 4 vCPUs (Intel Xeon).", "r²SCAN+U single point, 123 runs (spin-polarised): from 12 s (28 atoms, 32 k-points) to 2.2 min (28 atoms, 56 k-points, light settings) on 16 vCPUs (AMD EPYC), summing to 84 min.", "r²SCAN+U single point, 7 runs (28 atoms): from 11 s (56 k-points, light settings) to 5.2 min (128 k-points, spin-polarised) on 4 vCPUs, summing to 11 min.", "r²SCAN+U single point, 4 runs (spin-polarised): from 4 s (28 atoms, 40 k-points) to 5 s (56 atoms, 72 k-points) on one H100 GPU, summing to 19 s.", "r²SCAN+U search for the lowest filling of the orbitals, 4 runs (spin-polarised, light settings): from 99 s (56 atoms, 4 k-points) to 5.2 min (28 atoms, 10 k-points) on 4 vCPUs, summing to 14 min.", "r²SCAN+U relaxation, 15 runs (spin-polarised): from 25 s (28 atoms, 144 k-points, 2 steps) to 2.9 min (56 atoms, 45 k-points, 9 steps) on 16 vCPUs, summing to 23 min.", "r²SCAN+U relaxation, 2 runs (spin-polarised): 2.5 min (56 atoms, 16 k-points, 10 steps) and 3.4 min (28 atoms, 40 k-points, 9 steps) on 4 vCPUs.", "r²SCAN+U single point, 2 runs (28 atoms, 56 k-points, spin-polarised, light settings): 64 to 85 s each on 16 vCPUs (AMD EPYC).", "r²SCAN+U single point with band energies, 3 runs (56 atoms, 72 k-points, spin-polarised): from 70 s (bands at 19 k-points) to 2.2 min (bands at 69 k-points) on 16 vCPUs (AMD EPYC), summing to 5.0 min.", "The learned potential PET-MAD, first guess at the structure, which DFT may not use (56 atoms): 30 s on 4 vCPUs (AMD EPYC).", "r²SCAN single point, 4 runs: from 10 s (28 atoms, 162 k-points) to 17 s (56 atoms, 24 k-points, spin-polarised) on 16 vCPUs (AMD EPYC), summing to 59 s.", "r²SCAN relaxation, 3 runs (56 atoms): from 10 s (12 k-points, 2 steps) to 21 s (24 k-points, 7 steps) on 16 vCPUs (AMD EPYC), summing to 46 s.", "r²SCAN single point with band energies, 2 runs (28 atoms, 162 k-points): 9 s (bands at 4 k-points) and 15 s (bands at 78 k-points) on 16 vCPUs (AMD EPYC).", "The learned potential PET-OMat, relaxations of the shaken end members, with the choice of their supercell (56 atoms): 62 s on 4 vCPUs (AMD EPYC).", "icet and the learned potential PET-OMat, search for a special quasirandom structure, and its relaxation to start DFT from (56 atoms): 38 s on 4 vCPUs (Intel Xeon).", "r²SCAN+U relaxation, unconverged (56 atoms, 18 k-points, spin-polarised, 6 steps): 2.5 min on 16 vCPUs (AMD EPYC).", "r²SCAN+U relaxation (56 atoms, 18 k-points, spin-polarised, 3 steps): 72 s on 16 vCPUs (AMD EPYC).", "r²SCAN+U single point (56 atoms, 64 k-points, spin-polarised): 3.0 min on 16 vCPUs (AMD EPYC).", "r²SCAN+U single point with band energies, 3 runs (56 atoms, 64 k-points, spin-polarised): from 3.5 min (bands at 30 k-points) to 5.0 min (bands at 94 k-points) on 16 vCPUs (AMD EPYC), summing to 13 min.", "HSE06 single point with band energies (56 atoms, 12 k-points, bands at 3 k-points, spin-polarised): 3.5 min on 32 vCPUs (AMD EPYC).", "Together these used 40 vCPU-hours and 19 s of an H100.", "Its runs, timed or not, include those on its pure end members."]}}